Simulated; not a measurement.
{"formula": "MgCd2TeO6", "space_group": "P2_1/c", "property": "Bader charges", "method": {"name": "r²SCAN, with Bader's analysis of the density", "program": "our DFT code", "known_error": "In our tests on over 100 crystals, our DFT code's and VASP's mean charges of an element differed by 0.01 e in the median, and by about 0.3 e at most, in perchlorates, where our DFT code's match a calculation with all the electrons."}, "notes": ["A Bader charge is not an oxidation state: in a salt it's usually smaller, and in an alloy it also counts how the atoms share the space.", "Our own script averages the atoms' charges, and gives any maximum of the density on a bond between two like atoms of a non-metal or metalloid to those atoms.", "The values leave out spin–orbit coupling.", "The remaining notes are on the crystal's structure and ground state.", "The gap of an oxide of Zn, Cd, In or tetravalent Sn in r²SCAN is often half the real one."], "values": {"mean_charges_e": {"Mg": 1.78, "Cd": 1.35, "Te": 3.43, "O": -1.32}, "mean_basin_volumes_Å3": {"Mg": 4.7, "Cd": 13.7, "Te": 8.2, "O": 12.4}}, "structure": {"cell": {"a": 5.383, "b": 5.5, "c": 9.427, "beta": 124.62}, "sites": [["Mg", "2a", 0, 0, 0], ["Cd", "4e", 0.2347, 0.0443, 0.7473], ["Te", "2d", 0.5, 0, 0.5], ["O", "4e", 0.1609, 0.1948, 0.4492], ["O", "4e", 0.2524, 0.7137, 0.4402], ["O", "4e", 0.367, 0.0424, 0.2624]], "relaxed_in": "r²SCAN", "starting_structure": "a calculated one from the Alexandria database"}, "ground_state": {"method": "r²SCAN", "program": "our DFT code", "energy_above_hull_meV_per_atom": 0, "magnetic_order": "none"}, "run_times": {"this_property": ["Our DFT code, r²SCAN single point with Bader charges (20 atoms, 180 k-points): 21 s on 16 vCPUs (Intel Xeon)."]}}